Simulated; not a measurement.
{"formula": "Li3ZrCl7", "space_group": "Cm", "property": "electric field gradients and quadrupole couplings", "method": {"name": "r²SCAN+rVV10", "program": "dft", "known_error": "In our tests on 74 crystals, 83 quadrupole couplings of various elements lay typically 10% from the measured ones, and within 25% four times in five, though small ones can be far off."}, "notes": ["The gradients are for atoms at rest. Vzz is the tensor's principal value of largest size. A coupling is the size of eQVzz/h, for the isotope's tabulated quadrupole moment Q (Stone, IAEA, INDC(NDS)-0833, 2021). A site's number counts its element's sites in the structure's order.", "The remaining notes are on the crystal's structure and ground state.", "The gap of a halide in r²SCAN+rVV10 is typically 25 to 35% too narrow, by our tests."], "caution": "Some of these results are doubtful; see the notes after them.", "values": {"sites": {"Li1": {"Vzz_1e21_V_per_m2": -0.084, "asymmetry": 0.17, "isotope": "7Li", "quadrupole_coupling_size_MHz": 0.081, "highest_NQR_line_MHz": 0.041}, "Li2": {"Vzz_1e21_V_per_m2": -0.079, "asymmetry": 0.5, "isotope": "7Li", "quadrupole_coupling_size_MHz": 0.076, "highest_NQR_line_MHz": 0.04}, "Zr": {"Vzz_1e21_V_per_m2": 1.79, "asymmetry": 0.42, "isotope": "91Zr", "quadrupole_coupling_size_MHz": 7.61, "highest_NQR_line_MHz": 2.21}, "Cl1": {"Vzz_1e21_V_per_m2": -3.26, "asymmetry": 0.41, "Vzz_axis": "at 68° to its shortest bond (to Li)", "isotope": "35Cl", "quadrupole_coupling_size_MHz": 6.45, "highest_NQR_line_MHz": 3.31}, "Cl2": {"Vzz_1e21_V_per_m2": 4.83, "asymmetry": 0.33, "Vzz_axis": "towards a neighbouring Zr", "isotope": "35Cl", "quadrupole_coupling_size_MHz": 9.54, "highest_NQR_line_MHz": 4.85}, "Cl3": {"Vzz_1e21_V_per_m2": 5.17, "asymmetry": 0.48, "Vzz_axis": "at 17° to its shortest bond (to Zr)", "isotope": "35Cl", "quadrupole_coupling_size_MHz": 10.2, "highest_NQR_line_MHz": 5.29}, "Cl4": {"Vzz_1e21_V_per_m2": 6.81, "asymmetry": 0.8, "Vzz_axis": "towards a neighbouring Zr", "isotope": "35Cl", "quadrupole_coupling_size_MHz": 13.5, "highest_NQR_line_MHz": 7.42}, "Cl5": {"Vzz_1e21_V_per_m2": 4.98, "asymmetry": 0.81, "Vzz_axis": "towards a neighbouring Zr", "isotope": "35Cl", "quadrupole_coupling_size_MHz": 9.85, "highest_NQR_line_MHz": 5.43}}}, "structure": {"cell": {"a": 12.584, "b": 7.516, "c": 6.292, "beta": 93.14}, "sites": [["Li", "2a", 0, 0, 0], ["Li", "4b", 0.0859, 0.2455, 0.4812], ["Zr", "2a", 0.6787, 0, 0.0813], ["Cl", "2a", -0.0004, 0, 0.3614], ["Cl", "2a", 0.5153, 0, 0.3012], ["Cl", "2a", 0.8203, 0, 0.8365], ["Cl", "4b", 0.078, 0.2663, 0.8528], ["Cl", "4b", 0.2499, 0.2633, 0.3065]], "relaxed_in": "r²SCAN+rVV10", "starting_structure": "a calculated one from the Alexandria database"}, "ground_state": {"method": "r²SCAN+rVV10", "program": "dft", "energy_above_hull_meV_per_atom": 65, "magnetic_order": "none"}, "notes_on_the_results": {"notes": ["By Löwdin's projections, Cl3's p orbital along the axis of Vzz holds 1.75 electrons, and the two across it 1.85 each on average; Cl4's p orbital along the axis of Vzz holds 1.78 electrons, and the two across it 1.91 each on average; Cl5's p orbital along the axis of Vzz holds 1.74 electrons, and the two across it 1.85 each on average. These counts move charge from anions to cations, so they compare only between sites with like neighbours, and to about 0.03 electron. In our tests an imbalance of under 0.2 electron followed the gradient poorly.", "Where the asymmetry is near 1, Vzz's sign and axis say little."]}, "run_times": {"this_property": ["r²SCAN+rVV10 single point with electric field gradients (11 atoms, 126 k-points): 10 s on 16 vCPUs (Intel Xeon).", "r²SCAN+rVV10 single point (11 atoms, 126 k-points): 6 s on 16 vCPUs (AMD EPYC).", "Together these used 4.3 vCPU-minutes."]}}